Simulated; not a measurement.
{"formula": "Ga7AlAs8", "space_group": "F-43m", "property": "a dopant's or impurity's charge states, levels and formation energy", "of": {"defect": "Si on As's site", "site": ["As", "16e", 0.875, 0.875, 0.875]}, "series": ["Guests on As's site in Ga7AlAs8 (F-43m)", "Si on As's site in different crystals"], "results": {"r²SCAN": {"method": {"name": "r²SCAN supercell at one k-point, searched from several starting structures in PBEsol, corrected for its size, and set against HSE06's band edges, with the energies of the states that are stable or nearly so from a larger supercell of 128 atoms at four k-points", "program": "VASP 6.6.1 for the supercells and the alignment of the band edges, and our DFT code for the host's permittivities, gap in HSE06 and competing phases, with our own scripts for the search, the relaxations and the size correction", "known_error": "As it's run here, 23 levels of single acceptors were 0.20 eV from measured ones on average, or 48% of their mean depth, and mostly too deep. It gave no value for 1 more, which may be the harder ones. The tests of the method as it's run here weren't blind: the calculation, and our rules for which values count, were refined after results on those cases had been seen, though nothing was fitted to them. With earlier builds and no larger supercell, a blind test missed our pass mark on 15 acceptors, whose depths were 0.20 eV from measured ones on average (75% of the mean depth), and mostly too large. Formation energies were checked only for 8 interstitial 3d metals in Si, and were 0.43 eV (16%) from measured ones on average, and mostly too low.", "formation_energies": "They are VASP's, all lowered by 0.01 eV, which is our DFT code's difference from it on single points at a charge of −1, each with its own elements. That is because VASP's PAW files here are lighter."}, "values": {"host_band_gap_in_HSE06_eV": 1.48, "stable_charges": [0, -1], "transition_levels": [{"charges": "0/-1", "rests_on": "a hydrogen-like model with r²SCAN's band mass", "above_valence_band_eV": 0.04, "below_conduction_band_eV": 1.45, "kind": "shallow acceptor"}], "formation_energy_with_fermi_level_at_valence_band_top_eV": {"0": 0.99, "-1": 1.02}, "formation_energy_with_fermi_level_in_mid_gap_eV": 0.28, "growth_for_these_energies": {"favours_the_defect": "most", "chemical_potentials_from_elements_at_0_K_eV": {"Si": 0.0, "As": -0.9}, "in_equilibrium_with": ["elemental Ga", "elemental Si", "solid GaAs from the Materials Project"]}}, "bader_charges": {"method": "Bader's partition of r²SCAN's density in our DFT code, on VASP's structures and spins, in units of e. They are usually much smaller than formal charges.", "by_the_cell's_charge": {"−1": {"guest": -0.2, "atom_that_it_replaces": -0.77, "nearest_neighbours": [{"element": "Ga", "count": 4, "mean_charge": 0.58, "in_the_perfect_crystal": 0.77}]}}}, "second_code": {"method": "Our DFT code repeated the stable states in r²SCAN as single points on VASP's structures and spins, with its own PAW files and its own energies of the elements. It then searched each for a lower electronic state, with the spin free and the atoms held. The structures, the band edges, any change in a larger supercell and any hydrogen-like estimate are taken from the first calculation, so those aren't checked.", "formation_energy_from_the_elements_in_mid_gap": {"VASP_eV": 1.19, "dft_eV": 1.19, "difference_as_percent": -0.6}, "search_by_charge": {"−1": "It found no state more than 0.05 eV lower."}}}, "HSE06": {"method": {"name": "HSE06 supercell at one k-point, with the atoms relaxed from where r²SCAN left them after a search in PBEsol, and corrected for its size, with r²SCAN's changes of energy in a larger supercell of 128 atoms at four k-points", "program": "Our DFT code, after the semilocal runs in VASP 6.6.1, with our own scripts for the search, the relaxations and the size correction", "known_error": "As it's run here, 22 levels of single acceptors were 0.12 eV from measured ones on average, or 29% of their mean depth. It gave no value for 2 more, which may be the harder ones. The tests of the method as it's run here weren't blind: the calculation, and our rules for which values count, were refined after results on those cases had been seen, though nothing was fitted to them."}, "values": {"host_band_gap_eV": 1.48, "stable_charges": [0, -1], "transition_levels": [{"charges": "0/-1", "above_valence_band_eV": 0.12, "below_conduction_band_eV": 1.36, "doubt": "Its hole may be widely spread, which in so small a cell makes it too deep"}]}, "second_code": {"method": "For a random sample, VASP repeated this study in HSE06 with its own PAW files, from the same structures of r²SCAN's, which it relaxed. It shares the host's gap, the step from the supercell's k-point to the valence-band top, the permittivity and r²SCAN's changes in a larger supercell. It tried only the spins that r²SCAN had, and made no search for a lower state.", "differences": "The charges that come out stable in the supercell, before any doubt of them, are 0, −1 in our DFT code, but −1 in VASP.", "formation_energy_from_the_elements_in_mid_gap": {"dft_eV": 1.28, "VASP_eV": 1.31, "difference_as_percent": 2.1}}}, "DD-RSH-CAM": {"method": {"name": "DD-RSH-CAM supercell at one k-point, with the atoms relaxed from where r²SCAN left them after a search in PBEsol, and corrected for its size, with r²SCAN's changes of energy in a larger supercell of 128 atoms at four k-points", "program": "Our DFT code, after the semilocal runs in VASP 6.6.1, with our own scripts for the search, the relaxations and the size correction", "known_error": "As it's run here, 20 levels of single acceptors were 0.53 eV from measured ones on average, or 122% of their mean depth, and mostly too deep. We count that as a miss. It gave no value for 4 more, which may be the harder ones. The tests of the method as it's run here weren't blind: the calculation, and our rules for which values count, were refined after results on those cases had been seen, though nothing was fitted to them."}, "values": {"host_band_gap_eV": 1.71, "stable_charges": [0, -1], "transition_levels": [{"charges": "0/-1", "above_valence_band_eV": 0.2, "below_conduction_band_eV": 1.51, "doubt": "Its hole may be widely spread, which in so small a cell makes it too deep"}]}, "second_code": {"method": "For a random sample, VASP repeated this study in DD-RSH-CAM with its own PAW files, from the same structures of r²SCAN's, which it relaxed. It shares the host's gap, the step from the supercell's k-point to the valence-band top, the permittivity and r²SCAN's changes in a larger supercell. It tried only the spins that r²SCAN had, and made no search for a lower state."}}}, "agreement": "The functionals r²SCAN, HSE06 and DD-RSH-CAM agree that this defect can turn negative (an acceptor level), and that it is stable at a charge of 0 and −1. A level counts here however deep it is, and needn't dope the crystal. The one level that can be compared is (0/−1): r²SCAN, HSE06 and DD-RSH-CAM put it 3%, 8% and 12% of the way up their gaps, and differ by 9% of the gap. In r²SCAN it is taken as shallow, with a hydrogen-like model's depth. These results aren't independent: the hybrids start from r²SCAN's structures and spins, or from each other's, and try no other charge, and r²SCAN takes HSE06's band edges.", "formation_energy_from_the_elements_in_mid_gap": {"about": "The guest comes from its element at 0 K, and any atom that it replaces returns to its own, so no compound limits their chemical potentials. The Fermi level is in the middle of HSE06's gap, and each method has its own lowest charge there. The elements have r²SCAN's structures and magnetic orders in each method, but for weak moments and moves worth under 0.05 eV, and any change that r²SCAN found in a larger supercell is added in each. Unless it's noted otherwise, the r²SCAN and rev-vdW-DF2 values are VASP's, shifted by our DFT code's difference from it on single points in r²SCAN. The HSE06 value comes from the same code and supercells as its levels, with no dispersion forces. The rev-vdW-DF2 value comes from single points in VASP on r²SCAN's structures and spins, at each charge within 0.5 eV of the lowest in r²SCAN. HSE06's and rev-vdW-DF2's formation energies haven't been checked against measurements.", "r²SCAN": {"program": "VASP, shifted towards our DFT code", "charge": -1, "energy_eV": 1.19}, "HSE06": {"program": "our DFT code", "charge": -1, "energy_eV": 1.28, "by_charge_with_fermi_level_at_valence_band_top_eV": {"0": 1.9, "−1": 2.03}}, "rev-vdW-DF2": {"program": "VASP, shifted towards our DFT code", "charge": -1, "energy_eV": 1.0}, "agreement": {"on_the_sign": "they agree", "spread_eV": 0.28, "spread_as_percent_of_the_mean_size": 24}}, "explaining_quantities": {"about": "These are for the first supercell, and the charges that came out stable, except those whose energy is only an estimate. Each functional relaxes from the last one's structure, and stops once it's predicted to gain under 8 meV more (16 in r²SCAN, after its first step), so distances may be a few hundredths of an Å off its own minimum, or still the last one's. One k-point can split bonds that should be equal, by as much as 6% for a soft centre in a narrow gap, and so a splitting of that size doesn't show a real distortion. A guest's move off its site may be false too. Orbitals are Kohn–Sham ones at the supercell's one k-point, which misses the band edges, and count from that functional's own valence-band top with no correction for the cell's charge, so they aren't transition levels. The nearest atoms needn't all be bonded.", "host_band_edges_on_r²SCAN's_structure_with_the_mean_potentials_aligned": {"r²SCAN": {"valence_band_top_eV": 0.0, "conduction_band_bottom_eV": 1.06}, "HSE06": {"valence_band_top_eV": -0.17, "conduction_band_bottom_eV": 1.31}}, "host_static_permittivity_in_r²SCAN_principal_values": [13.1, 13.1, 13.1], "r²SCAN": {"moments_and_shares": "within VASP's atomic spheres", "nearest_atoms_of_the_replaced_atom_Å": {"Ga": [2.45, 2.46, 2.46, 2.46]}, "by_charge": {"-1": {"no_atom_moved_in_this_functional": true, "nearest_atoms_Å": {"Ga": [2.37, 2.38, 2.38, 2.38]}, "guest_off_its_site_Å": 0.02, "largest_move_of_a_host_atom_Å": 0.09, "the_cell's_moment_μB": 0, "highest_filled_orbital": {"eV": -0.06, "percent_on_the_guest": 5}, "lowest_empty_orbital": {"eV": 1.62, "percent_on_the_guest": 0}}}}, "HSE06": {"moments_and_shares": "Hirshfeld's and Voronoi's, in our DFT code", "nearest_atoms_of_the_replaced_atom_Å": {"Ga": [2.45, 2.46, 2.46, 2.46]}, "by_charge": {"0": {"no_atom_moved_in_this_functional": true, "nearest_atoms_Å": {"Ga": [2.38, 2.38, 2.38, 2.41]}, "guest_off_its_site_Å": 0.02, "largest_move_of_a_host_atom_Å": 0.08, "the_cell's_moment_μB": 1, "moment_on_the_guest_μB": 0.09, "highest_filled_orbital": {"eV": -0.12, "percent_on_the_guest": 5}, "lowest_empty_orbital": {"eV": 0.17, "percent_on_the_guest": 9}}, "-1": {"no_atom_moved_in_this_functional": true, "nearest_atoms_Å": {"Ga": [2.37, 2.38, 2.38, 2.38]}, "guest_off_its_site_Å": 0.02, "largest_move_of_a_host_atom_Å": 0.09, "the_cell's_moment_μB": 0, "highest_filled_orbital": {"eV": -0.09, "percent_on_the_guest": 7}, "lowest_empty_orbital": {"eV": 2.04, "percent_on_the_guest": 1}}}}, "DD-RSH-CAM": {"moments_and_shares": "Hirshfeld's and Voronoi's, in our DFT code", "nearest_atoms_of_the_replaced_atom_Å": {"Ga": [2.46, 2.46, 2.46, 2.46]}, "by_charge": {"0": {"no_atom_moved_in_this_functional": true, "nearest_atoms_Å": {"Ga": [2.38, 2.38, 2.38, 2.41]}, "guest_off_its_site_Å": 0.02, "largest_move_of_a_host_atom_Å": 0.08, "the_cell's_moment_μB": 1, "moment_on_the_guest_μB": 0.1, "highest_filled_orbital": {"eV": -0.11, "percent_on_the_guest": 6}, "lowest_empty_orbital": {"eV": 0.3, "percent_on_the_guest": 9}}, "-1": {"no_atom_moved_in_this_functional": true, "nearest_atoms_Å": {"Ga": [2.37, 2.38, 2.38, 2.38]}, "guest_off_its_site_Å": 0.02, "largest_move_of_a_host_atom_Å": 0.09, "the_cell's_moment_μB": 0, "highest_filled_orbital": {"eV": -0.08, "percent_on_the_guest": 7}, "lowest_empty_orbital": {"eV": 2.15, "percent_on_the_guest": 1}}}}}, "structure": {"host": {"relaxed_in": "r²SCAN", "relaxed_by": "our DFT code", "cell": {"a": 11.34}, "sites": [["Ga", "4a", 0, 0, 0], ["Ga", "24g", 0.0002, 0.25, 0.25], ["Al", "4b", 0.5, 0.5, 0.5], ["As", "16e", 0.3751, 0.3751, 0.3751], ["As", "16e", 0.875, 0.875, 0.875]], "starting_structure": "an ordered model of a disordered alloy, made by putting other elements into a structure from the Materials Project or the Crystallography Open Database and relaxing it with the learned potential PET-OMat"}, "defect_in_r²SCAN": {"supercell_vectors_Å": [[0.0, 11.34, 0.0], [-11.34, 0.0, 0.0], [0.0, 0.0, 11.34]], "the_16_nearest_atoms_from_the_guest_by_charge_Å": {"-1": [["Ga", 1.36, 1.36, 1.39], ["Ga", 1.37, -1.39, -1.36], ["Ga", -1.39, 1.37, -1.36], ["Ga", -1.38, -1.37, 1.37], ["As", 2.82, 2.82, 0.03], ["As", 2.82, -0.03, -2.82], ["As", -0.03, 2.82, -2.82], ["As", -2.84, 0.0, -2.82], ["As", 0.0, -2.84, -2.82], ["As", 2.82, -2.85, 0.01], ["As", -0.02, -2.83, 2.84], ["As", -2.85, 2.82, 0.01], ["As", 0.0, 2.83, 2.85], ["As", 2.83, 0.0, 2.85], ["As", -2.84, -0.02, 2.84], ["As", -2.84, -2.84, 0.03]]}}}, "notes": {"on all the methods": ["Charges from +1 to −1 were calculated, in a supercell of 64 atoms whose images lie 11.3 Å apart. There, at one mean-value k-point, away from Γ, VASP relaxed 26 defect structures with PBEsol, and then, with r²SCAN, the best at each charge that the defect held. A relaxation stops, often at its first step in the second functional, once it is predicted to gain under 4 meV more in the first or 8 meV in the second (16 after its first step), and that gain is counted. One that runs out of steps may have up to 50 meV left. The size correction (after Kumagai and Oba) uses a static permittivity of 13.1. Of the structures in PBEsol, 4 began from random distortions on the reported site, at a charge of −1. Where PBEsol left other forms near the best there, the lowest few were relaxed in r²SCAN too. That stage found no clearly lower state that is counted. Each of two sites of As had its own search through the charges. The numbers here are for the site As2, on which the defect costs least in r²SCAN, to within 0.05 eV, at a charge of −1.", "The levels on the other site are only for information, and are from r²SCAN's energies in the first supercell, counted from HSE06's valence-band top. On As1 it costs 0.15 eV more in mid-gap, and has (0/−1) shallow, about 0.036 eV from the valence-band top by a hydrogen-like model.", "Only the nearest neighbours are listed, so longer bonds may be left out.", "An element's sites are numbered in the order in which the structure lists them.", "Every value leaves out spin–orbit coupling, which in r²SCAN narrows the host's gap by 0.10 eV (10%).", "The host was relaxed with its symmetry kept. On a coarser k-mesh that both codes took, VASP's gap with the supercell's PAW files differs from our DFT code's in HSE06 by −0.015 eV (−1.0%), and in DD-RSH-CAM by −0.066 eV (−3.8%). The conduction-band bottom is set by our DFT code's gap, so depths below it from VASP's cells would change by as much against VASP's own.", "DD-RSH-CAM's share of exact exchange comes from the electronic permittivity in r²SCAN, and wasn't made self-consistent. Fitted to the screening in the random-phase approximation on r²SCAN's bands, its inverse range is 1.20 Å⁻¹.", "The search can still miss a lower structure. In 91 settled defects of a random sample, twelve further random starting structures at each charge that they held lowered the least energy at some Fermi level by over 0.1 eV in 11, in r²SCAN's first supercell. The median of those falls was 0.4 eV (17% of the gap), and the largest 1.9 eV. Counting unstable charges too, 27 of 424 states fell by over 0.1 eV. This record's values include no such further random structures.", "To scale any error here, 0.1 eV is 6.7% of this crystal's gap in HSE06. The tests and other runs of ours that the methods' notes cite mostly used earlier builds of the programs."], "on r²SCAN": ["Aligned by the mean electrostatic potential, HSE06's valence-band top lies 0.17 eV below r²SCAN's, and its conduction-band bottom 0.25 eV above r²SCAN's, whose gap is 1.06 eV with the supercell's settings. Unless it is said below, a deep level stays put while those edges move, so its depth changes by that edge's shift.", "With r²SCAN, VASP also relaxed the states that are stable or nearly so in a larger supercell, of 128 atoms whose images lie 16.0 Å apart, and corrected them likewise. That changed their energies by 0.00 eV at −1. In that cell they and the perfect crystal were last relaxed with four k-points in place of one, which by itself changed their energies by up to 0.01 eV. The results include those changes, while the structures are the first cell's. Any other charge takes the change of the nearest one that was repeated. Counting from the valence-band top, the first cell alone gave (0/−1) shallow, about 0.036 eV from the valence-band top by a hydrogen-like model.", "The level (0/−1) is shallow: no deeper state of its hole was found by a search that began in PBEsol, and a hydrogen-like model with a calculated band mass of 0.45 free-electron masses binds it by roughly 0.036 eV.", "At a charge of −1, it has 4 Ga at 2.38 Å, where As had 4 Ga at 2.46 Å.", "These energies put the crystal 2 meV per atom above its competing phases of other formulas, which is within the functional's error, so it is taken as level with them, which narrows the chemical potentials' range or fixes them.", "With the Fermi level less than 0.46 eV below the conduction-band bottom its energy is below zero, so it would form until it had pushed the Fermi level back.", "The chemical potentials rest on energies at 0 K in r²SCAN, by our DFT code, of the elements, the host and any competing phases, each relaxed within its symmetry and searched for lower magnetic states in small cells. Those phases were picked from lists of known and predicted crystals by earlier calculations and learned potentials' estimates, so one may have been missed. Unmeasured cells that seem to be only the host with a little of the guest weren't counted."], "on HSE06": ["Our DFT code then relaxed the perfect cell and two of the defect's structures in HSE06, on the same lattice. The perfect cell's atoms hardly moved. The valence-band top and the gap of 1.48 eV are HSE06's by our DFT code for the crystal's own cell, whose atoms were relaxed likewise, but on a k-mesh and with its symmetry kept. That hardly changed the gap.", "A carrier is widely spread in the hybrid. In so small a cell such a hole's exchange with itself and the size correction tend to make its level too deep, and it may really be shallow.", "At each structure's end our DFT code searched for a lower electronic state, with the net spin free. The atoms were held in that search, so it can miss a state that is lower only once they have moved. For the states that count it found none more than 0.03 eV lower.", "With r²SCAN, VASP also relaxed the states that are stable or nearly so in a larger supercell, of 128 atoms whose images lie 16.0 Å apart, and corrected them likewise. That changed their energies by 0.00 eV at −1. In that cell they and the perfect crystal were last relaxed with four k-points in place of one, which by itself changed their energies by up to 0.01 eV. HSE06 wasn't run in that cell, and its energies at those charges are given the same changes. Any other charge takes the change of the nearest one that was repeated.", "As the Fermi level rises through the gap, the defect's charge goes from 0 to −1. (0/−1) lies 0.12 eV above the valence-band top and 1.36 eV below the conduction-band bottom. No positive state was found to be stable in the gap.", "Counting from the valence-band top, the study from r²SCAN's energies, in the same gap, has (0/−1) shallow, about 0.036 eV from the valence-band top by a hydrogen-like model.", "At a charge of −1, it has 4 Ga at 2.38 Å, where As had 4 Ga at 2.46 Å. At a charge of 0, with one unpaired electron and 33% of the atoms' spin on one Si, one Ga and four As, it has 4 Ga at 2.38 to 2.41 Å, where As had 4 Ga at 2.46 Å.", "The defect's own relaxation in HSE06 gained 0.00 eV at 0 and 0.00 eV at −1. At a charge of 0 a carrier has a wide orbital, which in so small a cell gains up to 0.09 eV too much by exchange with itself, so it may be bound that much less."], "on DD-RSH-CAM": ["Our DFT code then relaxed the perfect cell and two of the defect's structures in DD-RSH-CAM, on the same lattice. The perfect cell's atoms moved by up to 0.01 Å, which gained 0.00 eV, and the defect's structures were given the same moves beforehand. The valence-band top and the gap of 1.71 eV are DD-RSH-CAM's by our DFT code for the crystal's own cell, whose atoms were relaxed likewise, but on a k-mesh and with its symmetry kept. That hardly changed the gap. DD-RSH-CAM's share of exact exchange falls from 100% at short range to 9% at long range, which is the inverse of the crystal's electronic permittivity, and is half way between at 0.4 Å.", "A carrier is widely spread in the hybrid. In so small a cell such a hole's exchange with itself and the size correction tend to make its level too deep, and it may really be shallow.", "At each structure's end our DFT code searched for a lower electronic state, with the net spin free. The atoms were held in that search, so it can miss a state that is lower only once they have moved. For the states that count it found none more than 0.03 eV lower.", "With r²SCAN, VASP also relaxed the states that are stable or nearly so in a larger supercell, of 128 atoms whose images lie 16.0 Å apart, and corrected them likewise. That changed their energies by 0.00 eV at −1. In that cell they and the perfect crystal were last relaxed with four k-points in place of one, which by itself changed their energies by up to 0.01 eV. DD-RSH-CAM wasn't run in that cell, and its energies at those charges are given the same changes. Any other charge takes the change of the nearest one that was repeated.", "As the Fermi level rises through the gap, the defect's charge goes from 0 to −1. (0/−1) lies 0.20 eV above the valence-band top and 1.51 eV below the conduction-band bottom. No positive state was found to be stable in the gap.", "Counting from the valence-band top, the study from r²SCAN's energies, in HSE06's gap of 1.5 eV, has (0/−1) shallow, about 0.036 eV from the valence-band top by a hydrogen-like model.", "At a charge of −1, it has 4 Ga at 2.38 Å, where As had 4 Ga at 2.46 Å. At a charge of 0, with one unpaired electron and 34% of the atoms' spin on one Si, one Ga and four As, it has 4 Ga at 2.38 to 2.41 Å, where As had 4 Ga at 2.46 Å.", "The defect's own relaxation in DD-RSH-CAM gained 0.00 eV at 0 and 0.00 eV at −1. At a charge of 0 a carrier has a wide orbital, which in so small a cell gains up to 0.15 eV too much by exchange with itself, so it may be bound that much less.", "The following capture's numbers are only for information, and aren't settled, since a carrier has a wide orbital, which so small a cell confines. At a charge of 0 the defect can capture an electron from the conduction-band bottom, which frees 1.51 eV. The atoms then move, by 0.6 amu^½ Å in mass-weighted distance, and give 0.05 eV to phonons, so the emission peaks at 1.46 eV. They relax too little within the cell for the phonons' energy to be told from noise, but by a classical estimate the band is 0.11 eV wide at half its height at 300 K. As it came, that energy is 35 meV, for a Huang–Rhys factor of 1.3, which is only for information. The two states' parabolas cross 11.8 eV up, which is the classical barrier to capture without light. Any error in DD-RSH-CAM's gap passes into these energies."]}, "run_times": ["HSE06 single point, with a search for lower states, in our DFT code (64 atoms): 180 s on 8 vCPUs (AMD EPYC).", "HSE06 relaxation, with a search for lower states, in our DFT code, 3 runs (64 atoms): 117 to 304 s each on 8 vCPUs (AMD EPYC, Intel Xeon).", "HSE06 band edges of the host in our DFT code, 2 runs (16 atoms): 17 to 40 s each on 16 vCPUs (AMD EPYC, Intel Xeon).", "HSE06 relaxation of the host's own cell in our DFT code (16 atoms): 37 s on 16 vCPUs (Intel Xeon).", "DD-RSH-CAM single point, with a search for lower states, in our DFT code, 2 runs (64 atoms): 103 to 259 s each on 8 vCPUs (AMD EPYC).", "DD-RSH-CAM relaxation, with a search for lower states, in our DFT code, 3 runs (64 atoms): 169 to 1,004 s each on 8 vCPUs (AMD EPYC, Intel Xeon).", "DD-RSH-CAM band edges of the host in our DFT code (16 atoms): 20 s on 16 vCPUs (AMD EPYC).", "DD-RSH-CAM relaxation of the host's own cell in our DFT code (16 atoms): 61 s on 8 vCPUs (AMD EPYC).", "DD-RSH-CAM band edges of the host in our DFT code (16 atoms): 48 s on 8 vCPUs (AMD EPYC).", "HSE06 single point of a reference in our DFT code, 2 runs (2 atoms): 7 to 28 s each on 8 vCPUs (AMD EPYC).", "r²SCAN single point, with a search for lower states, in our DFT code, 2 runs (64 atoms): 52 to 79 s each on 8 vCPUs (AMD EPYC, Intel Xeon).", "r²SCAN single point of a reference in our DFT code, 2 runs (2 atoms): 2 to 5 s each on 8 vCPUs (AMD EPYC)."]}